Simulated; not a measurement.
{"formula": "Hf4RuCu", "space_group": "P4/mmm", "property": "plasma frequency and Fermi velocity", "method": {"name": "r²SCAN", "program": "The DFT code and BoltzTraP2 26.3.1", "known_error": "In our tests on 28 metals, its plasma frequencies missed the measured ones by 13% in the median and were mostly too high, most of all in the magnets Fe and FeSn, at 1.7 and 2.6 times the measured."}, "notes": ["BoltzTraP2 interpolated the bands from 180 irreducible k-points. The sums over the Fermi surface are at 300 K, without spin–orbit coupling. The plasma frequency is Drude's, unscreened. All electrons are taken to have one mean free path λ, which isn't calculated. Correlations that make electrons heavier are left out."], "values": {"plasma_frequency_eV": 4.07, "rms_fermi_velocity_1e5_m_per_s": 4.25, "resistivity_times_mean_free_path_1e-16_ohm_m2": 13.6, "lowest_plasma_frequency_eV": 2.66, "highest_plasma_frequency_eV": 4.62, "resistivity_times_mean_free_path_along_best_axis_1e-16_ohm_m2": 10.6, "resistivity_times_mean_free_path_along_worst_axis_1e-16_ohm_m2": 30.5}, "structure": {"cell": {"a": 3.206, "c": 10.831}, "sites": [["Hf", "2g", 0, 0, 0.3411], ["Hf", "2h", 0.5, 0.5, 0.1501], ["Ru", "1a", 0, 0, 0], ["Cu", "1d", 0.5, 0.5, 0.5]], "relaxed_in": "r²SCAN", "starting_structure": "a calculated one, made by putting other elements into a structure from the Materials Project or the Crystallography Open Database and relaxing it with the learned potential PET-OMat"}, "ground_state": {"method": "r²SCAN", "program": "dft", "energy_above_hull_meV_per_atom": 48, "magnetic_order": "none"}, "notes_on_the_results": {"notes": ["The plasma frequency is 4.62 eV in the ab plane and 2.66 along c, with a root mean square of 4.07. On their own k-mesh, these sums have 0.65 states per eV and atom at the Fermi level.", "The resistivity times λ is 10.6 × 10⁻¹⁶ Ω m² in the ab plane and 30.5 along c, with a harmonic mean of 13.6."]}, "run_times": {"this_property": ["r²SCAN single point with band energies, 2 runs (6 atoms, 392 k-points): 15 s (bands at 72 k-points) and 18 s (bands at 180 k-points) on 4 vCPUs (AMD EPYC).", "r²SCAN single point with band energies (6 atoms, 392 k-points, bands at 320 k-points): 16 s on 16 vCPUs (AMD EPYC).", "BoltzTraP2, band interpolation and Boltzmann transport, 2 runs (6 atoms, 6 bands): 5 s (180 irreducible k-points) and 6 s (72 irreducible k-points) on 4 vCPUs (AMD EPYC).", "Together these used 7.2 vCPU-minutes."]}}